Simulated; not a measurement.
{"formula": "Zn2P2O7", "space_group": "C2/m", "property": "point defect", "of": {"defect": "interstitial Zn"}, "method": {"name": "HSE06 supercell at one k-point, with the atoms held where r²SCAN left them after a search in PBEsol, and corrected for its size", "program": "VASP 6.6.1, with our DFT code for the band gap and the permittivities, and pydefect 0.10.1 for the correction", "known_error": "This sort of defect wasn't checked systematically, but donors' levels deeper than 0.1 eV were 0.3 eV from measured ones on average, and anion vacancies' 0.5 eV."}, "notes": ["Charges from +2 to 0 were calculated, in a supercell of 88 atoms whose images lie 9.7 Å apart. There, at one k-point, VASP relaxed six defect structures with PBEsol, and then, with r²SCAN, the best at each charge that the defect held. A relaxation stops, often at its first step in the second functional, once it is predicted to gain under 4 meV more in the first or 8 meV in the second, and that gain is counted. One that runs out of steps may have up to 50 meV left. The size correction (after Kumagai and Oba) uses a static permittivity of 8 to 27 by axis.", "Only a few of its possible places were calculated, so a lower one may have been missed. Only the nearest neighbours are listed, so longer bonds may be left out.", "The remaining notes are on the crystal's structure and ground state.", "A real form can lie above another if it is made at high pressure or temperature. DFT can also misrank two forms, as r²SCAN puts rutile above anatase, and hcp Co above bcc.", "The gap in r²SCAN is typically 20 to 30% too narrow, by our tests."], "caution": "Some of these results are doubtful; see the notes after them.", "values": {"host_band_gap_eV": 5.93, "stable_charges": [2, 0], "further_charges_may_be_stable": true, "transition_levels": [{"charges": "+2/0", "above_valence_band_eV": 4.43, "below_conduction_band_eV": 1.5}]}, "structure": {"cell": {"a": 6.563, "b": 8.263, "c": 4.513, "beta": 104.86}, "sites": [["Zn", "4g", 0, 0.3094, 0], ["P", "4i", 0.2157, 0, 0.4071], ["O", "2c", 0, 0, 0.5], ["O", "4i", 0.382, 0, 0.7136], ["O", "8j", 0.2224, 0.153, 0.222]], "relaxed_in": "r²SCAN", "starting_structure": "a calculated one from the Materials Project"}, "ground_state": {"method": "r²SCAN", "program": "our DFT code", "energy_above_hull_meV_per_atom": 10, "magnetic_order": "none"}, "notes_on_the_results": {"notes": ["VASP then ran HSE06 on three of the defect's structures and on the perfect cell, with the atoms held. Those are the states that were stable in r²SCAN or might become so, and the hybrid hasn't tested any other charge. The valence-band top is the perfect cell's highest level, moved by r²SCAN's step from its k-point to the true top, and the gap of 5.9 eV is HSE06's by our DFT code.", "As the Fermi level rises through the gap, the defect's charge goes from +2 to 0. (+2/0) lies 4.43 eV above the valence-band top and 1.50 eV below the conduction-band bottom. It takes more than one electron at once (negative U), and there the charge +1 lies 0.32 eV higher. No negative state was found to be stable in the gap.", "Counting from the valence-band top, the study from r²SCAN's energies, in the same gap, has (+2/0) at 4.33 eV.", "At a charge of +2, it has 6 O at 1.99 to 2.21 Å, and 3 O atoms have moved 0.6 to 0.7 Å off their sites. At a charge of 0, it has 3 O at 2.09 to 2.34 Å and 1 Zn at 2.23 Å, and 2 O atoms have moved 0.9 to 1.1 Å away from it.", "No run was made at a negative charge, since the search stops where PBEsol shows no level of the defect's own for more electrons, so such a state isn't ruled out.", "HSE06 often makes so wide a gap too narrow, by a few tenths of an eV or, in the widest, by over 2 eV, so levels may lie further from one edge or both than is given, and one just inside the true gap may be missed.", "The remaining notes are on the crystal's structure and ground state.", "The crystal lies 10 meV per atom above another structure of this formula, one from the Materials Project in space group Pbcm."]}, "run_times": {"this_property": ["Our DFT code, r²SCAN single point (11 atoms, 80 k-points): 6 s on 4 vCPUs (Intel Xeon).", "Our DFT code, HSE06 single point with band energies (11 atoms, 48 k-points, bands at 1 k-point): 12 s on 16 vCPUs (Intel Xeon).", "Our DFT code, r²SCAN single point with band energies (11 atoms, 192 k-points, bands at 4 k-points): 8 s on 4 vCPUs (Intel Xeon).", "Our DFT code, r²SCAN DFPT Γ-point phonons, permittivity and Born charges with their ground state (11 atoms, 80 k-points): 1.7 min on 16 vCPUs (Intel Xeon).", "pydefect, finite-size charge corrections, 8 runs: 2 to 3 s each on 4 vCPUs (Intel Xeon), summing to 18 s.", "Its runs, timed or not, include those on the perfect crystal, and the semilocal search for the defect's structures."]}}